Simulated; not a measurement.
{"formula": "Tl2TiBr2Cl4", "space_group": "C2/m", "property": "spin–orbit splittings at the band edges", "method": {"name": "r²SCAN with spin–orbit coupling", "program": "dft", "known_error": "In our tests on 11 semiconductors with no atom heavier than tellurium, r²SCAN's split-off energies were typically 5% under the measured ones (in Carrier and Wei, arXiv:cond-mat/0403409), while its gaps are usually too narrow, and its spin splittings have had only one test against measurement (Sakano et al., arXiv:1205.3005)."}, "notes": ["The bands, and so the gap, were made self-consistent with spin–orbit coupling, with no atom moved.", "The crystal has an inversion, which with time reversal keeps every level twofold, so no band's spins are split.", "Coordinates of k are in the reciprocal axes of the conventional cell.", "The remaining notes are on the crystal's structure and ground state.", "The gap of a halide in r²SCAN+rVV10 is typically 25 to 35% too narrow, by our tests."], "values": {"r²SCAN_gap_without_the_coupling_eV": 1.86, "r²SCAN_gap_with_the_coupling_eV": 1.83, "valence_top_at": "near k = (0.47, 0.5, −0.47)", "conduction_bottom_at": "Γ", "valence_spin_splitting_meV": 0, "valence_spin_splitting_coefficient_α_eV_Å": 0, "conduction_spin_splitting_meV": 0, "conduction_spin_splitting_coefficient_α_eV_Å": 0}, "structure": {"cell": {"a": 12.292, "b": 6.902, "c": 6.906, "beta": 124.3}, "sites": [["Tl", "4i", 0.2498, 0, 0.7565], ["Ti", "2a", 0, 0, 0], ["Br", "4i", 0.2488, 0, 0.2613], ["Cl", "8j", 0.0054, 0.2387, 0.7669]], "relaxed_in": "r²SCAN+rVV10", "starting_structure": "a calculated one from the Alexandria database"}, "ground_state": {"method": "r²SCAN+rVV10", "program": "dft", "energy_above_hull_meV_per_atom": 2, "magnetic_order": "none"}, "notes_on_the_results": {"notes": ["Without the coupling, the conduction edge at Γ has three levels within 85 meV. With it, the second pair of levels there lies 8.9 meV higher than the first, and the third 90 meV higher. The closest fit to one threefold level has a split-off energy of 14 meV. That doesn't count as a value, since unrelated levels can fit so small an energy by chance.", "Without the coupling, the valence edge isn't a threefold level that lies clear of the other bands, so it gets no split-off energy."]}, "run_times": {"this_property": ["r²SCAN single point, 2 runs (9 atoms): 7 s (48 k-points) and 11 s (162 k-points) on 4 vCPUs (Intel Xeon).", "r²SCAN single point with band energies, 2 runs (9 atoms, 48 k-points): 12 s (bands at 31 k-points) and 13 s (bands at 89 k-points) on 4 vCPUs (Intel Xeon).", "r²SCAN+SOC single point with band energies (9 atoms, 48 k-points, with a search for the band edges over many further k-points): 6 s on 16 vCPUs (AMD EPYC).", "Together these used 4.5 vCPU-minutes."]}}